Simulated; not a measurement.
{"formula": "La5PtTe4", "space_group": "I4/mmm", "property": "Bader charges", "method": {"name": "r²SCAN+rVV10, with Bader's analysis of the density", "program": "our DFT code", "known_error": "In our tests on over 100 crystals, our DFT code's and VASP's mean charges of an element differed by 0.01 e in the median, and by about 0.3 e at most, in perchlorates, where our DFT code's match a calculation with all the electrons."}, "notes": ["Sites are numbered by element in the order of the structure's list, and are given only where an element's atoms differ by 0.05 e or more.", "A Bader charge is not an oxidation state: in a salt it's usually smaller, and in an alloy it also counts how the atoms share the space.", "Our own script averages the atoms' charges, and gives any maximum of the density on a bond between two like atoms of a non-metal or metalloid to those atoms.", "Electrons between the atoms, as in an electride, count as an atom's unless the density has a maximum there.", "The values leave out spin–orbit coupling."], "structure": {"cell": {"a": 4.532, "c": 31.751}, "sites": [["La", "2a", 0, 0, 0], ["La", "4e", 0, 0, 0.2049], ["La", "4e", 0, 0, 0.4121], ["Pt", "2b", 0, 0, 0.5], ["Te", "4e", 0, 0, 0.102], ["Te", "4e", 0, 0, 0.3072]], "relaxed_in": "r²SCAN+rVV10", "starting_structure": "a calculated one from the Alexandria database"}, "values": {"mean_charges_e": {"La": 1.52, "Pt": -1.94, "Te": -1.41}, "charges_of_unlike_sites_e": {"La1": 1.62, "La2": 1.47, "La3": 1.51, "Te1": -1.37, "Te2": -1.45}, "mean_basin_volumes_Å3": {"La": 24.3, "Pt": 37.9, "Te": 41.7}}, "ground_state": {"method": "r²SCAN+rVV10", "program": "our DFT code", "energy_above_hull_meV_per_atom": 45, "magnetic_order": "none"}, "run_times": {"this_property": ["Our DFT code, r²SCAN+rVV10 single point with Bader charges (10 atoms, 256 k-points): 48 s on 4 vCPUs (AMD EPYC)."]}}